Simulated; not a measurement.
{"formula": "Cs2PuI5Cl", "space_group": "Cm", "property": "electric field gradients and quadrupole couplings", "method": {"name": "r²SCAN+U (U = 1 eV on Pu)", "program": "dft", "known_error": "In our tests on 74 crystals, none a known magnet or with a U, 83 quadrupole couplings lay typically 10% from the measured ones, but small ones can be far off, and in four salts with nearly degenerate d orbitals Fe's Mössbauer splittings were mostly 1.6 to 3 times too large."}, "notes": ["The gradients are for atoms at rest. Vzz is the tensor's principal value of largest size. A coupling is the size of eQVzz/h, for the isotope's tabulated quadrupole moment Q (Stone, IAEA, INDC(NDS)-0833, 2021). A site's number counts its element's sites in the structure's order.", "Spin–orbit coupling is left out, which can move the gradients at and beside Pu and I. In our tests it moved some heavy elements' by next to nothing, and Bi's in Bi₂Se₃ by over half.", "The gradients are those of the magnetic state, whose order, uneven filling of the orbitals or slight distortion can give a site a gradient or an asymmetry that the structure's symmetry forbids. Where it makes a site's atoms differ, the largest is given. An NQR line leaves out the hyperfine field of that order, which would split it.", "The remaining notes are on the crystal's structure and ground state.", "r²SCAN+U can choose the wrong magnetic order, or give one to a crystal that really has none."], "caution": "Some of these results are doubtful; see the notes after them.", "structure": {"cell": {"a": 14.25, "b": 8.398, "c": 8.724, "beta": 126.68}, "sites": [["Cs", "2a", 0, 0, 0], ["Cs", "2a", 0.498, 0, 0.4538], ["Pu", "2a", 0.2433, 0, 0.706], ["I", "2a", 0.503, 0, 0.0097], ["I", "4b", 0.2269, 0.2464, 0.9405], ["I", "4b", 0.2717, 0.251, 0.49], ["Cl", "2a", 0.0215, 0, 0.4358]], "relaxed_in": "r²SCAN+U (U = 1 eV on Pu)", "starting_structure": "a calculated one from the Alexandria database"}, "values": {"sites": {"Cs1": {"Vzz_1e21_V_per_m2": -1.03, "asymmetry": 0.85, "isotope": "133Cs", "quadrupole_coupling_size_MHz": 0.085, "highest_NQR_line_MHz": 0.017}, "Cs2": {"Vzz_1e21_V_per_m2": -1.62, "asymmetry": 0.51, "isotope": "133Cs", "quadrupole_coupling_size_MHz": 0.134, "highest_NQR_line_MHz": 0.028}, "Pu": {"Vzz_1e21_V_per_m2": null}, "I1": {"Vzz_1e21_V_per_m2": 15.8, "asymmetry": 0.02, "isotope": "127I", "quadrupole_coupling_size_MHz": 263, "highest_NQR_line_MHz": 78.9}, "I2": {"Vzz_1e21_V_per_m2": 17.2, "asymmetry": 0.16, "isotope": "127I", "quadrupole_coupling_size_MHz": 286, "highest_NQR_line_MHz": 85.3}, "I3": {"Vzz_1e21_V_per_m2": 16.2, "asymmetry": 0.28, "isotope": "127I", "quadrupole_coupling_size_MHz": 269, "highest_NQR_line_MHz": 79.5}, "Cl": {"Vzz_1e21_V_per_m2": 3.97, "asymmetry": 0.03, "Vzz_axis": "towards a neighbouring Pu", "isotope": "35Cl", "quadrupole_coupling_size_MHz": 7.85, "highest_NQR_line_MHz": 3.93}}}, "ground_state": {"method": "r²SCAN+U", "program": "dft", "energy_above_hull_meV_per_atom": 27, "magnetic_order": "antiferromagnetic"}, "notes_on_the_results": {"notes": ["In 10²¹ V/m², Vzz comes out as −26.6 (asymmetry 0.41) at Pu. That isn't given as a value, since the f shell may be partly filled, and this calculation can't be relied on for which of its orbitals are filled.", "By Löwdin's projections, Cl's p orbital along the axis of Vzz holds 1.74 electrons, and the two across it 1.82 each on average. These counts move charge from anions to cations, so they compare only between sites with like neighbours, and to about 0.03 electron. In our tests an imbalance of under 0.2 electron followed the gradient poorly.", "Where the asymmetry is near 1, Vzz's sign and axis say little.", "The remaining notes are on the crystal's structure and ground state.", "The crystal's relaxation began in space group I4mm with 9 atoms in the primitive cell, and didn't keep that symmetry.", "The ground state's moments on plutonium are the spins alone, without the orbital moments that spin–orbit coupling brings. The real moments on plutonium, and their order, may be quite different, or they may vanish.", "The electrons with a U may settle in several states, and this is the lowest that a search found in this cell. An order of f orbitals can distort a crystal far more here than it really does."]}, "run_times": {"this_property": ["r²SCAN+U single point with electric field gradients (18 atoms, 64 k-points, spin-polarised): 1.8 min on 16 vCPUs (AMD EPYC).", "r²SCAN+U single point (18 atoms, 64 k-points, spin-polarised): 2.1 min on 16 vCPUs (AMD EPYC).", "Together these used 63 vCPU-minutes."]}}